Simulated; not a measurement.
{"formula": "Tl2C2O4", "space_group": "P2_1/c", "property": "band gap", "method": {"name": "HSE06, without phonons or spin–orbit coupling, but for the values that name the coupling", "program": "dft"}, "notes": ["The change that spin–orbit coupling makes to the gap is from HSE06 made self-consistent with it.", "Coordinates of k are in the reciprocal axes of the conventional cell."], "values": {"band_gap_eV": 4.05, "gap_type": "indirect", "valence_top_at": "zone-boundary point k = (0.5, 0, 0)", "conduction_bottom_at": "Γ", "least_direct_gap_eV": 4.19, "least_direct_gap_at": "zone-boundary point k = (0.5, 0, 0)", "band_gap_with_spin_orbit_eV": 3.98, "least_direct_gap_with_spin_orbit_eV": 4.08}, "structure": {"cell": {"a": 6.712, "b": 5.791, "c": 6.705, "beta": 98.4}, "sites": [["Tl", "4e", 0.1882, 0.0584, 0.3194], ["C", "4e", 0.4305, 0.597, 0.4472], ["O", "4e", 0.2447, 0.5805, 0.4516], ["O", "4e", 0.4857, 0.2411, 0.6348]], "relaxed_in": "r²SCAN", "starting_structure": "a measured one from the Crystallography Open Database"}, "ground_state": {"method": "r²SCAN", "program": "dft", "energy_above_hull_meV_per_atom": 43, "band_gap_eV": 3.16, "band_gap_with_spin_orbit_eV": 3.11, "magnetic_order": "none"}, "notes_on_the_results": {"on_the_method": {"known_error": "In our tests on crystals other than halides to which it gave 4 to 6 eV, HSE06 missed 14 measured band gaps by 0.4 eV on average, nearly always too narrow, and 28 edges of absorption by as much, either way."}}, "run_times": {"this_property": ["HSE06 single point with band energies, 2 runs (16 atoms): 13 s (3×3×3 k-mesh, bands at 2 k-points) and 18 s (24 k-points, bands at 5 k-points) on 16 vCPUs (AMD EPYC).", "HSE06+SOC single point with band energies (16 atoms, 3×3×3 k-mesh, bands at 2 k-points): 82 s on 16 vCPUs (AMD EPYC).", "Together these used 30 vCPU-minutes."]}}